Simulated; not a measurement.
{"formula": "RbAsCl6", "space_group": "F-43m", "property": "spin–orbit splittings at the band edges", "method": {"name": "r²SCAN with spin–orbit coupling", "program": "dft", "known_error": "In our tests on 11 semiconductors with no atom heavier than tellurium, r²SCAN's split-off energies were typically 5% under the measured ones (in Carrier and Wei, arXiv:cond-mat/0403409), while its gaps are usually too narrow, and its spin splittings have had only one test against measurement (Sakano et al., arXiv:1205.3005)."}, "notes": ["The bands, and so the gap, were made self-consistent with spin–orbit coupling, with no atom moved."], "caution": "The crystal's structure or ground state is in some doubt; see the notes after the results.", "values": {"r²SCAN_gap_without_the_coupling_eV": 0.92, "r²SCAN_gap_with_the_coupling_eV": 0.9, "valence_top_at": "Γ", "conduction_bottom_at": "Γ", "valence_split_off_energy_eV": 0.07, "valence_spin_splitting_meV": 0, "conduction_spin_splitting_meV": 0, "conduction_spin_splitting_coefficient_α_eV_Å": "under 0.05"}, "structure": {"cell": {"a": 9.745}, "sites": [["Rb", "4a", 0, 0, 0], ["As", "4c", 0.25, 0.25, 0.25], ["Cl", "24g", 0.0177, 0.25, 0.25]], "relaxed_in": "r²SCAN+rVV10", "starting_structure": "a calculated one, made by putting other elements into a structure from the Materials Project or the Crystallography Open Database and relaxing it with the learned potential PET-OMat"}, "ground_state": {"method": "r²SCAN+rVV10", "program": "dft", "energy_above_hull_meV_per_atom": 23, "magnetic_order": "none"}, "notes_on_the_results": {"notes": ["Without the coupling, the valence edge at Γ is a threefold level. With it, the edge there is fourfold, counting spins, and a twofold level lies 70 meV lower, which is the split-off energy.", "Without the coupling, the conduction edge isn't a threefold level that lies clear of the other bands, so it gets no split-off energy.", "Spins at the valence edge: the band's two branches lie within 1 meV of each other. At Γ the level is fourfold, or nearly, so no one linear coefficient describes it.", "Spins at the conduction edge: the band's two branches lie within 1 meV of each other. Near Γ they have no splitting that is linear in k, or one with a coefficient under 0.05 eV Å.", "The remaining notes are on the crystal's structure and ground state.", "The crystal lies 23 meV per atom above another structure of this formula, one built by analogy with a form of CsAsCl₆, in space group C2/c.", "At its size, the gap in r²SCAN+rVV10 is typically 20 to 40% too narrow, by our tests, and can be under half the real one."]}, "run_times": {"this_property": ["r²SCAN single point, 2 runs (8 atoms): 6 s (4×4×4 k-mesh) and 9 s (6×6×6 k-mesh) on 4 vCPUs (Intel Xeon).", "r²SCAN single point with band energies, 2 runs (8 atoms, 5×5×5 k-mesh): 7 s (bands at 2 k-points) and 13 s (bands at 29 k-points) on 4 vCPUs (Intel Xeon).", "r²SCAN+SOC single point with band energies (8 atoms, 4×4×4 k-mesh, with a search for the band edges over many further k-points): 15 s on 16 vCPUs (Intel Xeon).", "Together these used 6.3 vCPU-minutes."]}}